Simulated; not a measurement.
{"formula": "Sm4Co3Ga16", "space_group": "P4/mmm", "property": "electric field gradients and quadrupole couplings", "method": {"name": "r²SCAN", "program": "our DFT code", "known_error": "In our tests on 74 crystals, 83 quadrupole couplings of various elements lay typically 10% from the measured ones, and within 25% four times in five, though small ones can be far off."}, "notes": ["The gradients are for atoms at rest. Vzz is the tensor's principal value of largest size. A coupling is the size of eQVzz/h, for the isotope's tabulated quadrupole moment Q (Stone, IAEA, INDC(NDS)-0833, 2021). A site's number counts its element's sites in the structure's order.", "In our tests on five metals of lanthanides with 4f in the core, each relaxed in both codes, our DFT code's and VASP's gradients at atoms other than the lanthanide and Pt differed by up to a quarter, and small ones and their asymmetries by more.", "Any hyperfine field from the 4f moments of Sm is left out.", "The remaining notes are on the crystal's structure and ground state.", "Sm is calculated as trivalent, with its 4f electrons held in the core, so their moment and levels are left out. Its PAW file is pslibrary's, regenerated with an added f projector that was set by agreement with VASP."], "caution": "Some of these results are doubtful; see the notes after them.", "structure": {"cell": {"a": 6.026, "c": 11.132}, "sites": [["Sm", "4i", 0, 0.5, 0.196], ["Co", "1a", 0, 0, 0], ["Co", "2e", 0, 0.5, 0.5], ["Ga", "2g", 0, 0, 0.2196], ["Ga", "2h", 0.5, 0.5, 0.1916], ["Ga", "4j", 0.281, 0.281, 0], ["Ga", "8r", 0.2488, 0.2488, 0.3869]], "relaxed_in": "r²SCAN", "starting_structure": "a measured one from the Crystallography Open Database"}, "values": {"sites": {"Sm": {"Vzz_1e21_V_per_m2": null}, "Co1": {"Vzz_1e21_V_per_m2": -1.17, "asymmetry": 0.0, "isotope": "59Co", "quadrupole_coupling_size_MHz": 11.8, "highest_NQR_line_MHz": 2.54}, "Co2": {"Vzz_1e21_V_per_m2": 1.1, "asymmetry": 0.82, "isotope": "59Co", "quadrupole_coupling_size_MHz": 11.2, "highest_NQR_line_MHz": 2.23}, "Ga1": {"Vzz_1e21_V_per_m2": -1.85, "asymmetry": 0.0, "Vzz_axis": "along c (towards a neighbouring Co)", "isotope": "69Ga", "quadrupole_coupling_size_MHz": 7.66, "highest_NQR_line_MHz": 3.83}, "Ga2": {"Vzz_1e21_V_per_m2": 6.43, "asymmetry": 0.0, "Vzz_axis": "along c", "isotope": "69Ga", "quadrupole_coupling_size_MHz": 26.6, "highest_NQR_line_MHz": 13.3}, "Ga3": {"Vzz_1e21_V_per_m2": 3.23, "asymmetry": 0.15, "Vzz_axis": "along c", "isotope": "69Ga", "quadrupole_coupling_size_MHz": 13.3, "highest_NQR_line_MHz": 6.7}, "Ga4": {"Vzz_1e21_V_per_m2": 13.3, "asymmetry": 0.32, "Vzz_axis": "at 87° to its shortest bond (to Co)", "isotope": "69Ga", "quadrupole_coupling_size_MHz": 55.1, "highest_NQR_line_MHz": 28.0}}}, "ground_state": {"method": "r²SCAN", "program": "our DFT code", "energy_above_hull_meV_per_atom": 0, "magnetic_order_without_4f_moments": "none"}, "notes_on_the_results": {"notes": ["In 10²¹ V/m², Vzz comes out as −3.8 (asymmetry 0.93) at Sm. That isn't given as a value, since the 4f electrons are frozen as a round shell, which leaves out their own gradient.", "By Löwdin's projections, Ga2's p orbital along the axis of Vzz holds 0.60 electrons, and the two across it 0.73 each on average; Ga3's p orbital along the axis of Vzz holds 0.68 electrons, and the two across it 0.72 each on average; Ga4's p orbital along the axis of Vzz holds 0.52 electrons, and the two across it 0.78 each on average. These counts move charge from anions to cations, so they compare only between sites with like neighbours, and to about 0.03 electron. In our tests such counts followed large changes of a gradient, but not always those of about 10%.", "At Co1 and Co2, a coarser mesh of k-points may change the gradient by up to a quarter, or by 0.04 × 10²¹ V/m² where it is small.", "Where the asymmetry is near 1, Vzz's sign and axis say little."]}, "run_times": {"this_property": ["Our DFT code, r²SCAN single point with electric field gradients, 2 runs (23 atoms): 22 s (216 k-points) and 48 s (486 k-points) on 16 vCPUs (AMD EPYC).", "Our DFT code, r²SCAN single point (23 atoms, 216 k-points): 37 s on 16 vCPUs (AMD EPYC).", "Together these used 29 vCPU-minutes."]}}